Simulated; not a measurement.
{"formula": "TmH3", "space_group": "P-3c1", "property": "Seebeck coefficient against doping and temperature", "of": {"carriers": "electrons"}, "method": {"name": "Boltzmann equation at a constant relaxation time, on HSE06's bands without spin–orbit coupling, as our own script fitted them to its levels and r²SCAN's", "program": "Our DFT code and BoltzTraP2 26.3.1", "known_error": "In our tests on five undoped semimetals at 300 K, it had the wrong sign in two, and missed the measured coefficients by 8 to 79 μV/K, while it gave another, Fe₂VAl, a false gap of about 1 eV. In later tests with our DFT code on ScAs and WSi₂, whose bands overlap by over 1 eV, it had the right signs, and missed their small coefficients by up to 7 μV/K. In our tests on 16 doped crystals with gaps under 1 eV in r²SCAN, it missed 66 measured coefficients by 20 μV/K in the median, and nine in ten by under 70. Those tests were with spin–orbit coupling."}, "notes": ["BoltzTraP2 interpolated the bands from 76 k-points that symmetry leaves distinct, and misses further points near the edges by about 1 meV.", "The undoped values hang on the gap, and the coefficient above all on the assumption that electrons and holes have the same relaxation time.", "Each mass is that of one parabolic band with as many electrons and the same conductivity or Seebeck coefficient. Those are of the electrons alone, and count the undoped crystal's own among them.", "The values without an axis are for grains of all orientations side by side.", "While one sign of carrier conducts, the coefficient depends on how the relaxation time changes with energy, and not on its length. The second set of values has scattering in proportion to the density of states, which in doped crystals missed measurements by more, nearly always falling short, and sometimes had the wrong sign.", "The highest power factor is sought among the dopings of 10¹⁷ to 10²¹ per cm³ that give the coefficient the carriers' own sign, and leave the Fermi level within 0.5 eV of the gap.", "Doping only moves the Fermi level in the static crystal's bands, which is crude at 10²¹ per cm³. Phonon drag and polarons are left out, and whether the crystal can be so doped or so heated isn't calculated.", "The remaining notes are on the crystal's structure and ground state.", "Tm is calculated as trivalent, with its 4f electrons held in the core, so their moment and levels are left out. Its PAW file is pslibrary's, regenerated with an added f projector that was set by agreement with VASP.", "Tm's empty 4f level may really lie below the conduction band, and narrow the gap."], "caution": "Some of these results are doubtful; see the notes after them.", "values": {"net_doping_per_cm3": [1e+18, 1e+19, 1e+20, 1e+21], "seebeck_coefficient_microvolt_per_K": {"300 K": [-192, -184, -55, null], "600 K": [-6, -158, -103, null], "900 K": [9, -65, -136, null]}, "seebeck_coefficient_with_scattering_by_density_of_states_microvolt_per_K": {"300 K": [-129, -143, -36, null], "600 K": [33, -99, -71, null], "900 K": [38, -16, -94, null]}, "seebeck_coefficient_by_axis_microvolt_per_K": {"a": {"300 K": [-201, -184, -55, null], "600 K": [-17, -164, -103, null], "900 K": [-1, -74, -136, null]}, "c": {"300 K": [-172, -184, -55, null], "600 K": [18, -144, -103, null], "900 K": [29, -46, -135, null]}}, "conductivity_over_relaxation_time_1e18_per_ohm_m_s": {"300 K": [0.11, 0.7, 6.8, null], "600 K": [0.7, 0.95, 6.7, null], "900 K": [1.8, 1.9, 6.7, null]}, "conductivity_over_relaxation_time_by_axis_1e18_per_ohm_m_s": {"a": {"300 K": [0.11, 0.73, 7.0, null], "600 K": [0.71, 0.98, 7.0, null], "900 K": [1.8, 1.9, 7.0, null]}, "c": {"300 K": [0.1, 0.65, 6.2, null], "600 K": [0.7, 0.9, 6.2, null], "900 K": [1.8, 1.8, 6.2, null]}}, "undoped_seebeck_coefficient_microvolt_per_K": {"300 K": 26, "600 K": 20, "900 K": 17}, "undoped_seebeck_coefficient_with_scattering_by_density_of_states_microvolt_per_K": {"300 K": 66, "600 K": 51, "900 K": 44}, "undoped_seebeck_coefficient_by_axis_microvolt_per_K": {"a": {"300 K": 11, "600 K": 8, "900 K": 8}, "c": {"300 K": 55, "600 K": 43, "900 K": 37}}, "undoped_conductivity_over_relaxation_time_1e18_per_ohm_m_s": {"300 K": 0.089, "600 K": 0.71, "900 K": 1.8}, "undoped_conductivity_over_relaxation_time_by_axis_1e18_per_ohm_m_s": {"a": {"300 K": 0.088, "600 K": 0.71, "900 K": 1.8}, "c": {"300 K": 0.089, "600 K": 0.71, "900 K": 1.8}}, "undoped_carriers_of_each_sign_per_cm3": {"300 K": 5.6e+17, "600 K": 4.6e+18, "900 K": 1.2e+19}, "fermi_level_above_the_conduction_band_bottom_eV": {"300 K": [-0.04, 0.03, 0.19, null], "600 K": [-0.06, -0.01, 0.18, null], "900 K": [-0.07, -0.03, 0.16, null]}, "conductivity_mass_in_electron_masses": {"300 K": [0.4, 0.4, 0.42, null], "600 K": [0.41, 0.41, 0.42, null], "900 K": [0.42, 0.42, 0.43, null]}, "seebeck_mass_in_electron_masses": {"300 K": [0.4, 0.4, 0.4, null], "600 K": [0.4, 0.4, 0.4, null], "900 K": [0.4, 0.4, 0.41, null]}, "highest_power_factor_over_relaxation_time_1e10_W_per_m_K2_s": {"300 K": 2.6, "600 K": 7.2, "900 K": 13}, "doping_at_that_power_factor_per_cm3": {"300 K": 2e+19, "600 K": 8e+19, "900 K": 2e+20}, "seebeck_coefficient_at_that_power_factor_microvolt_per_K": {"300 K": -127, "600 K": -118, "900 K": -114}, "gap_of_these_bands_eV": 0.12}, "structure": {"cell": {"a": 6.173, "c": 6.453}, "sites": [["Tm", "6f", 0.3376, 0, 0.25], ["H", "2a", 0, 0, 0.25], ["H", "4d", "1/3", "2/3", 0.1878], ["H", "12g", 0.0326, 0.3532, 0.9097]], "relaxed_in": "r²SCAN", "starting_structure": "a calculated one from the Materials Project"}, "ground_state": {"method": "r²SCAN", "program": "our DFT code", "energy_above_hull_meV_per_atom": 0, "magnetic_order_without_4f_moments": "none"}, "notes_on_the_results": {"notes": ["The bands are r²SCAN's, corrected by a fit to HSE06's own levels at 60 k-points. Near the edges the fit misses a point that is left out of it by about 4 meV, on average.", "The bands have a gap of 0.12 eV, against next to no gap or overlap in r²SCAN. A narrow gap or an overlap can change much with the method, and these results with it. The 4f electrons of Tm are held in the core. That leaves out their moments, which would scatter the carriers, and their levels, which may lie in the gap and trap them.", "Within 0.3 eV of their bottom, the conduction bands have minima at Γ (one valley).", "These bands leave out spin–orbit coupling, which our DFT code can't give with the PAW files that we made to hold 4f in the core. It would change the coefficient wherever it splits or moves a band's edge. In VASP's r²SCAN, the bands have next to no gap or overlap with it, and a gap or overlap of under 0.05 eV without.", "If the real crystal has a gap, even HSE06 may leave it too narrow or closed, since the structure was relaxed without one, which can move the bonds that set it.", "The undoped crystal's own electrons and holes change the coefficient by 10 μV/K or more up to 10¹⁸ per cm³ at 300 K, up to 10¹⁹ at 600 K and up to 10¹⁹ at 900 K, and the second set's often at heavier doping and lower temperature too. Those values, of which some even have their sign reversed, hang on the gap, and on giving electrons and holes the same relaxation time.", "A null Seebeck coefficient at one doping is where the Fermi level would lie over 0.5 eV beyond the gap, which wasn't calculated.", "The remaining notes are on the crystal's structure and ground state.", "The ground state's bands, in r²SCAN, touch or overlap only slightly, and that functional can close a real gap."]}, "run_times": {"this_property": ["Our DFT code, r²SCAN single point with band energies, 4 runs (24 atoms, 5×5×5 k-mesh): from 4 s (bands at 45 k-points) to 14 s (bands at 55 k-points) on 16 vCPUs, summing to 31 s.", "Our DFT code, r²SCAN single point with band energies (24 atoms, 5×5×5 k-mesh, bands at 12 k-points): 17 s on 4 vCPUs (Intel Xeon).", "Gaussian-process model of a hybrid's correction to the bands, 3 runs: 1 s each on 4 vCPUs (AMD EPYC), summing to 3 s.", "Our DFT code, HSE06 single point with band energies, 2 runs (24 atoms, 48 k-points, light settings): 6.2 min (bands at 20 k-points) and 14 min (bands at 28 k-points) on 16 vCPUs (Intel Xeon).", "BoltzTraP2, band interpolation and Boltzmann transport (24 atoms, 3 bands, 76 irreducible k-points): 4 s on 4 vCPUs (AMD EPYC).", "BoltzTraP2, band interpolation and search for valleys (24 atoms, 3 bands, 76 irreducible k-points): 3 s on 4 vCPUs (AMD EPYC).", "Together these used 5.6 vCPU-hours."]}}